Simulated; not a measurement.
{"formula": "Ti2V", "space_group": "P2_1/m", "property": "plasma frequency and Fermi velocity", "method": {"name": "r²SCAN", "program": "The DFT code and BoltzTraP2 26.3.1", "known_error": "In our tests on 28 metals, its plasma frequencies missed the measured ones by 13% in the median and were mostly too high, most of all in the magnets Fe and FeSn, at 1.7 and 2.6 times the measured."}, "notes": ["BoltzTraP2 interpolated the bands from 2180 irreducible k-points. The sums over the Fermi surface are at 300 K, without spin–orbit coupling. The plasma frequency is Drude's, unscreened. All electrons are taken to have one mean free path λ, which isn't calculated. Correlations that make electrons heavier are left out.", "These are the figures of the magnetic order that is given, and can change much with that order.", "The remaining notes are on the crystal's structure and ground state.", "A non-collinear magnetic order, of which none was calculated, may be lower.", "r²SCAN can give a metal moments that are too large, or that the real one lacks, and can choose the wrong order.", "r²SCAN's large moments on V made several metals' volumes over 5% too large in our tests."], "caution": "The crystal's structure or ground state is in some doubt; see the notes after the results.", "structure": {"cell": {"a": 2.89, "b": 4.396, "c": 7.741, "beta": 90.68}, "sites": [["Ti", "2e", 0.1671, 0.25, 0.1004], ["Ti", "2e", 0.7786, 0.25, 0.4323], ["V", "2e", 0.473, 0.25, 0.7633]], "relaxed_in": "r²SCAN", "starting_structure": "a calculated one from the Open Quantum Materials Database"}, "values": {"plasma_frequency_eV": 2.88, "rms_fermi_velocity_1e5_m_per_s": 2.15, "resistivity_times_mean_free_path_1e-16_ohm_m2": 13.9, "lowest_plasma_frequency_eV": 2.55, "highest_plasma_frequency_eV": 3.27, "resistivity_times_mean_free_path_along_best_axis_1e-16_ohm_m2": 10.9, "resistivity_times_mean_free_path_along_worst_axis_1e-16_ohm_m2": 17.8}, "ground_state": {"method": "r²SCAN", "program": "dft", "energy_above_hull_meV_per_atom": 55, "magnetic_order": "antiferromagnetic", "kind_of_order_is_decided_in_this_method": false}, "notes_on_the_results": {"notes": ["The plasma frequency is 3.27 eV along a, 2.75 along b and 2.55 normal to the ab plane, with a root mean square of 2.88. On their own k-mesh, these sums have 1.12 states per eV and atom at the Fermi level.", "The resistivity times λ is 10.9 × 10⁻¹⁶ Ω m² along a, 14.9 along b and 17.8 along c, with a harmonic mean of 13.9.", "The remaining notes are on the crystal's structure and ground state.", "The crystal's relaxation began in space group P-3m1 with 3 atoms in the primitive cell, and didn't keep that symmetry.", "Started from a learned potential's guess instead, DFT relaxes the crystal into another form, with space group P-3m1 and 16.57 Å³ per atom, which is 19 meV per atom lower, and which the energy above the hull doesn't count.", "The magnetic order is undecided, since the lowest states are too close to rank with confidence."]}, "run_times": {"this_property": ["r²SCAN single point with band energies, 11 runs (12 atoms, 480 k-points, spin-polarised): from 26 s (bands at 545 k-points) to 92 s (bands at 320 k-points) on 16 vCPUs, summing to 11 min.", "BoltzTraP2, band interpolation and Boltzmann transport, 4 runs (12 atoms): from 3 s (20 bands, 112 irreducible k-points) to 23 s (22 bands, 2,180 irreducible k-points) on 4 vCPUs (AMD EPYC), summing to 35 s.", "Together these used 2.9 vCPU-hours."]}}